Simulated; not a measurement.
{"formula": "CaRuRhP2", "space_group": "I-4m2", "property": "Bader charges", "method": {"name": "r²SCAN, with Bader's analysis of the density", "program": "our DFT code", "known_error": "In our tests on over 100 crystals, our DFT code's and VASP's mean charges of an element differed by 0.01 e in the median, and by about 0.3 e at most, in perchlorates, where our DFT code's match a calculation with all the electrons."}, "notes": ["A Bader charge is not an oxidation state: in a salt it's usually smaller, and in an alloy it also counts how the atoms share the space.", "Our own script averages the atoms' charges, and gives any maximum of the density on a bond between two like atoms of a non-metal or metalloid to those atoms.", "Electrons between the atoms, as in an electride, count as an atom's unless the density has a maximum there."], "values": {"mean_charges_e": {"Ca": 1.4, "Ru": -0.17, "Rh": -0.36, "P": -0.44}, "mean_basin_volumes_Å3": {"Ca": 12.3, "Ru": 16.7, "Rh": 16.8, "P": 16.6}}, "structure": {"cell": {"a": 4.003, "c": 9.844}, "sites": [["Ca", "2a", 0, 0, 0], ["Ru", "2c", 0, 0.5, 0.25], ["Rh", "2d", 0, 0.5, 0.75], ["P", "4e", 0, 0, 0.3755]], "relaxed_in": "r²SCAN", "starting_structure": "a calculated one from the Open Quantum Materials Database"}, "ground_state": {"method": "r²SCAN", "program": "our DFT code", "energy_above_hull_meV_per_atom": 19, "magnetic_order": "none"}, "run_times": {"this_property": ["Our DFT code, r²SCAN single point with Bader charges (5 atoms, 1,125 k-points): 19 s on 4 vCPUs (AMD EPYC)."]}}